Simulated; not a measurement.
{"formula": "Ca5PtAu4", "space_group": "P4/mmm", "property": "Mössbauer parameters", "of": {"nucleus": "197Au"}, "method": {"name": "r²SCAN", "program": "dft", "known_error": "Those of linear gold(I) were 11 to 38% too small, and those of square-planar gold(III) up to 1.9 mm/s off, most of all where the measured one is near zero."}, "notes": ["Spin–orbit coupling is left out, which can move the gradients at and beside Pt and Au. In our tests it moved some heavy elements' by next to nothing, and Bi's in Bi₂Se₃ by over half.", "The line was fitted to shifts from −1.47 to +2.45 mm/s, so one outside that range may be further off."], "caution": "Some of these results are doubtful; see the notes after them.", "values": {"sites": {"Au1": {"isomer_shift_mm_per_s": null, "quadrupole_splitting_mm_per_s": 0.27, "Vzz_1e21_V_per_m2": 2.53, "asymmetry": 0, "Vzz_axis": "along c"}, "Au2": {"isomer_shift_mm_per_s": null, "quadrupole_splitting_mm_per_s": -0.08}}}, "structure": {"cell": {"a": 3.572, "c": 17.957}, "sites": [["Ca", "1a", 0, 0, 0], ["Ca", "2g", 0, 0, 0.2033], ["Ca", "2g", 0, 0, 0.4072], ["Pt", "1d", 0.5, 0.5, 0.5], ["Au", "2h", 0.5, 0.5, 0.1015], ["Au", "2h", 0.5, 0.5, 0.3047]], "relaxed_in": "r²SCAN", "starting_structure": "a calculated one from the Alexandria database"}, "ground_state": {"method": "r²SCAN", "program": "dft", "energy_above_hull_meV_per_atom": 41, "magnetic_order": "none"}, "notes_on_the_results": {"notes": ["The parameters are for atoms at rest. Velocities are for the γ ray of 77.3 keV. The splitting has the sign of eQVzz, for the ground level's tabulated quadrupole moment Q of +547 mb (Stone, IAEA, INDC(NDS)-0833, 2021). A site's number counts its element's sites in the structure's order.", "At Au1 the isomer shift comes out as +6.57 mm/s.", "At Au1, a coarser mesh of k-points changes the quadrupole splitting by 0.05 mm/s.", "At Au2 the isomer shift comes out as +6.56 mm/s.", "At Au2, a coarser mesh of k-points changes the quadrupole splitting by 0.03 mm/s.", "So its gradient, in 10²¹ V/m², isn't given as a value: Vzz = −0.74 along c and η = 0.", "By Löwdin's projections in the DFT code, Au1's d orbitals hold 9.71 electrons, and dxy + dx²−y² − (dxz + dyz)/2 − dz² is 0.00, with z along the axis of Vzz; Au2's d orbitals hold 9.71 electrons, and dxy + dx²−y² − (dxz + dyz)/2 − dz² is 0.00, with z along the axis of Vzz. These counts move charge from anions to cations, so they compare only between sites with like neighbours, and to about 0.03 electron. A positive imbalance makes Vzz more positive, but uneven p orbitals, which aren't counted, often outweigh it.", "The isomer shift is against a source in Pt, from the density at the nucleus by a straight line that is fitted to the measured shifts of 12 sites. It misses those by nearly a fifth of their range, so the shift isn't given as a value."]}, "run_times": {"this_property": ["r²SCAN single point with electric field gradients (10 atoms, 1,734 k-points): 59 s on 4 vCPUs (Intel Xeon).", "r²SCAN single point with electric field gradients on a coarser k-mesh as a check (10 atoms, 900 k-points): 82 s on 4 vCPUs (Intel Xeon).", "r²SCAN single point (10 atoms, 392 k-points): 36 s on 4 vCPUs (AMD EPYC).", "Together these used 12 vCPU-minutes."]}}